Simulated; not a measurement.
{"formula": "Y4RuIn", "space_group": "F-43m", "property": "optical response and colour of a metal", "method": {"name": "r²SCAN", "program": "dft", "known_error": "In our tests on 21 metals, its reflectance near 633 nm missed the measured one by 4 percentage points in the median, but by 19 to 28 in copper, TiN and AuAl₂, and in an earlier test by 38 in VN."}, "notes": ["The spectrum is that of independent particles, without local fields or spin–orbit coupling. The free electrons' damping isn't calculated, but taken as 0.1 eV. The transitions between bands are smeared by 0.1 eV, and their lifetimes, which would smooth peaks and dips, are left out.", "A reflectance is a flat surface's at normal incidence, and the colour is that of its mirror reflection in daylight. They and ε are means over polarisations. The film is free-standing and has that mean ε, and the sunlight is AM1.5G. The sphere is far smaller than the wavelength, and a value for a range is a mean over photon energy. The dip is the lowest clear local minimum from 390 to 750 nm, and its place is only rough.", "The lowest plasmon is taken as the first energy at which ε₁ rises through zero with an ε₂ under 2, or under 5 if that zero is sharp. The strongest peak of energy loss can lie far higher. Over 8 eV ε₁ often grazes zero, so the plasmon can be many eV wide, and another zero could have counted. Its energy hasn't been tested against measurement."], "values": {"unscreened_plasma_energy_of_free_electrons_eV": 1.33, "lowest_plasmon_eV": 12.1, "interband_onset_eV": null, "reflectance_percent": {"450 nm": 55, "550 nm": 54, "633 nm": 49, "650 nm": 49}, "permittivity_at_633_nm": {"ε1": 4.4, "ε2": 18}, "dip_in_reflectance": {"wavelength_nm": 630, "reflectance_percent": 49}, "interband_ε2": {"0.5 eV": 71, "0.75 eV": 41, "1 eV": 36, "1.25 eV": 34, "1.5 eV": 24, "2 eV": 19, "3 eV": 13, "5 eV": 6.0}, "colour_CIELAB": {"L*": 78, "a*": -3, "b*": -2, "C*": 3}, "sunlight_absorbed_by_an_opaque_piece_percent": 43, "daylight_through_a_10_nm_film_percent": 21, "absorption_of_a_small_sphere_in_water_um2_per_um3": {"400 to 700 nm": 15, "700 to 1350 nm": 5.4}, "mean_interband_ε2_from_800_to_2500_nm": 38}, "structure": {"cell": {"a": 13.652}, "sites": [["Y", "16e", 0.0978, 0.0978, 0.0978], ["Y", "24f", 0.3084, 0, 0], ["Y", "24g", 0.5579, 0.25, 0.25], ["Ru", "16e", 0.8885, 0.8885, 0.8885], ["In", "16e", 0.3324, 0.3324, 0.3324]], "relaxed_in": "r²SCAN", "starting_structure": "a calculated one from the Alexandria database"}, "ground_state": {"method": "r²SCAN", "program": "dft", "energy_above_hull_meV_per_atom": 6, "magnetic_order": "none"}, "notes_on_the_results": {"notes": ["The mean ε₁ first rises through zero at 0.64 eV, but with an ε₂ of 48 that is too damped to count as a plasmon. The lowest zero that is sharp, or has little loss, is the plasmon at 12.10 eV.", "The mean ε₂ of the transitions between bands is already over 1 at 0.3 eV, the lowest energy that is looked at, so no onset is given. A clear window, in which it stays under 1 just above the plasmon, is looked for only where the plasmon lies under 5 eV.", "The absorption of a small sphere of it in water has no strong, clear peak between 0.5 and 5 eV, but rises to 89 μm² per μm³ by 5 eV. The sphere's plasmon needs ε₁ near −3.5 and a small ε₂."]}, "run_times": {"this_property": ["r²SCAN single point with independent-particle optics (24 atoms, 5×5×5 k-mesh, 422 bands, k·p interpolation between the k-points): 5.0 min on 4 vCPUs (Intel Xeon)."]}}